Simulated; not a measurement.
{"formula": "VCrRh", "space_group": "P4/nmm", "property": "relaxed structure and formation energy", "method": {"name": "r²SCAN", "program": "dft", "known_error": "On magnetic metals in our tests, it missed measured formation enthalpies by 0.08 eV per atom and volumes by 2% on average. Its competing phases and elements may have used any of our builds. Put on one zero, their energies agreed within 0.13 meV per atom in nine of ten, but about one magnetic run in fifty ended in another state."}, "notes": ["A learned potential took the relaxation's first steps, and DFT finished it. No distortion of lower symmetry was looked for, except any that an order of spins or orbitals brings, so the crystal may be unstable against one.", "The hull is built from a list of measured and predicted phases of these elements, in the same method. Most of those were relaxed by a learned potential and then loosely by DFT, which in a few left the potential's cell as it was.", "In our tests the cohesive energies of 22 transition metals missed by 0.4 eV per atom on average, and a compound carries its elements' errors in proportion.", "The states at the Fermi level are averaged over about 0.1 eV.", "The formation energy is relative to bcc V, antiferromagnetic bcc Cr and fcc Rh.", "Our list of phases has no other structure of this formula, so none was compared.", "r²SCAN puts the magnetic metals Cr, Fe and Co too low in energy beside many of their compounds, so one that has been made can seem unstable, most of all where that element is among its competing phases. In our tests, the formation energies of CoSb, Co₂P, Zr₂Co, HfCo₂, FeGe, FeSi and Cr₃Si lay about 0.1 to 0.2 eV per atom above measured ones, but those of Pt's alloys with Cr or Fe (CrPt₃, FePt, FePt₃ and Fe₃Pt) lay about as far below.", "r²SCAN can give a metal moments that are too large, or that the real one lacks, and can choose the wrong order."], "values": {"formation_energy_eV_per_atom": -0.195, "energy_above_hull_meV_per_atom": 100, "cohesive_energy_eV_per_atom": 4.73, "band_gap_eV": 0.0, "states_at_fermi_level_per_eV_per_atom": 0.61, "unenhanced_sommerfeld_coefficient_mJ_per_K2_per_mol_of_atoms": 1.44, "density_g_per_cm3": 8.55, "volume_Å3_per_atom": 13.32, "magnetic_order": "antiferromagnetic", "kind_of_order_is_decided_in_this_method": true, "net_moment_μB_per_formula_unit": 0.0, "dimensions_of_bonding": 3, "is_polar": false, "nearest_neighbours_Å": {"V–Rh": 2.49, "Cr–Cr": 2.52}, "neighbours": {"V": "4 Rh at 2.49 Å, 5 Cr (4 at 2.58 and 1 at 2.96 Å) and 4 V at 2.94 Å", "Cr": "8 Cr (4 at 2.52 and 4 at 2.94 Å), 5 V (4 at 2.58 and 1 at 2.96 Å) and 1 Rh at 2.91 Å", "Rh": "4 V at 2.49 Å, 8 Rh (4 at 2.90 and 4 at 2.94 Å) and 1 Cr at 2.91 Å"}, "lowest_mixture_of_other_formulas": [{"formula": "VRh", "space_group": "Cmmm", "share_of_atoms": 0.667, "formation_energy_eV_per_atom": -0.442, "structure_is_from": "the Materials Project"}, {"formula": "Cr", "share_of_atoms": 0.333}], "energy_above_that_mixture_meV_per_atom": 100}, "structure": {"origin_choice": 2, "cell": {"a": 2.937, "c": 9.267}, "sites": [["V", "2c", 0.25, 0.25, 0.242], ["Cr", "2c", 0.25, 0.25, 0.923], ["Rh", "2c", 0.25, 0.25, 0.6092]], "relaxed_in": "r²SCAN", "before_relaxation": {"source": "a calculated one from the Alexandria database", "space_group": "P4/nmm", "origin_choice": 2, "cell": {"a": 2.914, "c": 9.295}, "sites": [["V", "2c", 0.25, 0.25, 0.2338], ["Cr", "2c", 0.25, 0.25, 0.9269], ["Rh", "2c", 0.25, 0.25, 0.6121]]}}, "run_times": {"relaxation_and_ground_state": ["The learned potential PET-OMat, first guess at the structure, which DFT may not use (6 atoms): 11 s on 4 vCPUs (AMD EPYC).", "r²SCAN single point, 19 runs: from 7 s (6 atoms, 392 k-points, light settings) to 46 s (12 atoms, 192 k-points, spin-polarised, light settings) on 4 vCPUs (AMD EPYC), summing to 6.0 min.", "r²SCAN single point, 5 runs (spin-polarised): from 13 s (12 atoms, 576 k-points) to 28 s (24 atoms, 108 k-points, light settings) on 16 vCPUs (AMD EPYC), summing to 1.7 min.", "r²SCAN relaxation, 9 runs (spin-polarised): from 12 s (6 atoms, 486 k-points, 7 steps) to 23 s (6 atoms, 1,152 k-points, 6 steps) on 16 vCPUs (AMD EPYC), summing to 2.8 min.", "r²SCAN single point with band energies (12 atoms, 576 k-points, bands at 155 k-points, spin-polarised): 24 s on 16 vCPUs (AMD EPYC).", "Together these used 1.7 vCPU-hours."]}}